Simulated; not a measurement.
{"formula": "Mo2SeS3", "space_group": "P-6m2", "property": "point defect", "of": {"defect": "S vacancy", "site": ["S", "2g", 0, 0, 0.307]}, "method": {"name": "r²SCAN+rVV10 supercell at one k-point, searched from several starting structures in PBEsol, corrected for its size, and set against HSE06's band edges", "program": "VASP 6.6.1, with our DFT code for the band edges and the permittivity, and pydefect 0.10.1 for the correction", "known_error": "Seven anion vacancies' levels were 0.6 eV from measured ones on average; formation energies were 0.5 eV off for Schottky and Frenkel pairs, nearly all in halides, and a like calculation of neutral oxygen vacancies was 0.8 eV off."}, "caution": "Some of these results are doubtful; see the notes after them.", "values": {"host_band_gap_eV": 1.23, "stable_charges": [0, -1, -2], "transition_levels": [{"charges": "0/-1", "above_valence_band_eV": 0.88, "below_conduction_band_eV": 0.36}, {"charges": "-1/-2", "above_valence_band_eV": 0.9, "below_conduction_band_eV": 0.34}], "formation_energy_with_fermi_level_at_valence_band_top_eV": {"0": 1.78, "-1": 2.66, "-2": 3.55}, "formation_energy_with_fermi_level_in_mid_gap_eV": 1.78, "growth_for_these_energies": {"favours_the_defect": "most", "chemical_potentials_from_elements_at_0_K_eV": {"S": -1.49}, "in_equilibrium_with": ["the phases into which the crystal would decompose, in its place", "elemental Mo", "solid Mo₃Se₄S₂ from our own calculations"]}, "opposite_growth": {"chemical_potentials_from_elements_at_0_K_eV": {"S": -0.35}, "in_equilibrium_with": ["the phases into which the crystal would decompose, in its place", "elemental Se", "solid MoS₂ from the Materials Project"], "adds_to_formation_energy_eV": 1.13}, "unpaired_electrons": {"0": 0, "-1": 1, "-2": 0}, "capture_of_a_carrier": {"charge_before": -1, "captures": "hole", "zero_phonon_line_eV": 0.88, "relaxation_energy_eV": 0.06, "mean_phonon_energy_meV": null, "huang_rhys_factor": null, "classical_barrier_to_nonradiative_capture_eV": null, "emission_peak_if_radiative_eV": 0.82, "emission_width_at_300_K_eV": 0.13}}, "structure": {"cell": {"a": 3.204, "c": 25.206}, "sites": [["Mo", "1a", 0, 0, 0], ["Mo", "1b", 0, 0, 0.5], ["Mo", "2h", "1/3", "2/3", 0.2456], ["Se", "2h", "1/3", "2/3", 0.4328], ["S", "2g", 0, 0, 0.1843], ["S", "2g", 0, 0, 0.307], ["S", "2h", "1/3", "2/3", 0.0613]], "relaxed_in": "r²SCAN+rVV10", "starting_structure": "a calculated one from the Alexandria database"}, "ground_state": {"method": "r²SCAN+rVV10", "program": "our DFT code", "energy_above_hull_meV_per_atom": 9, "magnetic_order": "none"}, "notes_on_the_results": {"notes": ["Charges from +2 to −2 were calculated, in a supercell of 108 atoms whose images lie 9.6 Å apart. There, at one mean-value k-point, away from Γ, VASP relaxed eleven defect structures with PBEsol, and then, with r²SCAN+rVV10, the best at each charge that the defect held. A relaxation stops, often at its first step in the second functional, once it is predicted to gain under 4 meV more in the first or 8 meV in the second, and that gain is counted. One that runs out of steps may have up to 50 meV left. The size correction (after Kumagai and Oba) uses a static permittivity taken as 6.1 to 15.4 by axis. In our DFT code's perturbation theory with r²SCAN a polar vibration is too near zero in frequency to fix the permittivity, and that vibration is taken as real and very soft. Of three sites it is on the one that is lowest at a charge of +2, by 0.01 and 0.01 eV in PBEsol. Its other charges were started only there, and on another site its levels may differ.", "Aligned by the mean electrostatic potential, HSE06's valence-band top lies 0.26 eV below r²SCAN+rVV10's, and its conduction-band bottom 0.08 eV above r²SCAN+rVV10's, whose gap is 0.88 eV with the supercell's settings. Unless it is said below, a deep level stays put while those edges move, so its depth changes by that edge's shift.", "At a charge of 0, its 3 nearest Mo (at first 2.41 Å away) move by under 0.05 Å on average. At a charge of −1, with one unpaired electron and 54% of the atoms' spin on one Mo, its 3 nearest Mo (at first 2.41 Å away) move by under 0.05 Å on average. At a charge of −2, its 3 nearest Mo (at first 2.41 Å away) move by under 0.05 Å on average.", "These energies put the crystal 9 meV per atom above its competing phases of other formulas, which is within the functional's error, so it is taken as level with them, which narrows the chemical potentials' range or fixes them.", "At a charge of −1 the defect can capture a hole from the valence-band top, which frees 0.88 eV. The atoms then move, by 1.2 amu^½ Å in mass-weighted distance, and give 0.06 eV to phonons, so the emission peaks at 0.82 eV. They relax too little within the cell for the phonons' energy to be told from noise, but by a classical estimate the band is 0.13 eV wide at half its height at 300 K. As it came, that energy is 29 meV, for a Huang–Rhys factor of 2.0, which is only for information. The two states' parabolas cross 2.9 eV up, which is the classical barrier to capture without light. Any error in HSE06's gap passes into these energies. With so little relaxation the barrier can't be told from noise either. In our tests in GaN, this method's emission peaks were 0.15 to 0.9 eV too low.", "The charge −1 is stable by only 0.01 eV, which is within this method's error, so it may not be stable at all.", "The remaining notes are on the crystal's structure and ground state.", "The crystal's relaxation began in space group P3m1 with 12 atoms in the primitive cell, and ended within 0.03 Å of the higher symmetry of space group P-6m2.", "At its size, the gap in r²SCAN+rVV10 is typically 20 to 40% too narrow, by our tests, and can be under half the real one."]}, "run_times": {"this_property": ["Our DFT code, r²SCAN single point, 2 runs (12 atoms): 6 s (49 k-points) and 17 s (288 k-points) on 4 vCPUs (AMD EPYC).", "Our DFT code, r²SCAN single point with band energies (12 atoms, 200 k-points, bands at 91 k-points): 9 s on 16 vCPUs (AMD EPYC).", "Our DFT code, r²SCAN single point with band energies, 2 runs (12 atoms): 15 s (200 k-points, bands at 13 k-points) and 17 s (162 k-points, bands at 4 k-points) on 4 vCPUs (AMD EPYC).", "Our DFT code, HSE06 single point with band energies (12 atoms, 162 k-points, bands at 2 k-points): 2.5 min on 16 vCPUs (AMD EPYC).", "Our DFT code, HSE06 single point (12 atoms, 162 k-points): 1.8 min on 16 vCPUs (AMD EPYC).", "Our DFT code, r²SCAN DFPT Γ-point phonons, permittivity and Born charges with their ground state (12 atoms, 200 k-points, further k-points of its own for the field's response): 71 s on 16 vCPUs (AMD EPYC).", "pydefect, finite-size charge corrections, 12 runs: 2 to 7 s each on 4 vCPUs (AMD EPYC), summing to 52 s.", "Its runs, timed or not, include those on the perfect crystal, and any on an element, but not those behind its hull of competing phases."]}}